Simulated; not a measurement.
{"step": "MoH2Cp2* + H* → MoH2(Cp)* + CpH*", "abbreviations": {"CpH": "cyclopentadiene, C5H6", "Cp": "cyclopentadienyl, C5H5"}, "face": "Mo(110)", "about": "Part of a network of reactions for the thermal atomic layer deposition of Mo on itself. The slab was cut from the crystal at rev-vdW-DF2's lattice (a = 3.149 Å), and is 6.7 Å thick, with its lowest 50% of atoms held. In rev-vdW-DF2's tests of this slab with Cl, CO and an adatom, a finer k-mesh than the energies' moved an energy of adsorption by up to 0.03 eV (1.5%), a wider cell (where the site was the same) by 0.02 eV (0.8%), and more held layers by 0.02 eV (0.9%), where the percentages are of those energies' mean size. ", "method": "Plane-wave PAW DFT in our DFT code. rev-vdW-DF2 made the structures and vibrations, from starts that learned potentials proposed, and r²SCAN+rVV10, optB88-vdW and RPBE are single points on those structures. optB88-vdW is close kin to rev-vdW-DF2, so their agreement shows little, and RPBE has no dispersion, so it binds large fragments too weakly. A star marks what is adsorbed. Each fragment is alone in its cell on a clean face, where a film that grows is crowded and rough. Energies are electronic, with no zero-point energy unless they say so. The slab is Mo100, with its lowest 50 atoms held, in a cell of 1.75 nm² by 25 Å, with a dipole correction. Its k-mesh is 2×2 shifted for structures and 3×3 for energies, which are extrapolated from a Gaussian smearing of 0.2 eV. Each energy had a search for lower electronic states. rev-vdW-DF2's also tested for a magnet, and the other methods have spin only where it found one. Wavenumbers are with the slab held still, so by the reduced mass the stretch of a bond to one of its atoms is too low, by up to about half where that atom is much the lighter. Reactants and products are each at their lowest found, and apart, from runs that aren't among those timed here. For a metal complex that any cycle doses, a whole silane, H2, O2, O3 and N2O, that is only among the forms in which it lands from the gas. Atoms count as bonded within 1.22 times the sum of their covalent radii plus 0.1 Å, and hollows of different stacking aren't told apart.", "search": "The learned potential PET-MAD began 64 scans, and refined the lowest. Another learned potential climbed from 32 copies of the lowest tops. A second search began from a low pose of MoH2Cp2* that DFT had relaxed. DFT tried 2 of the lowest paths, and a lower one may exist. Moves between sites and conformers are taken to be faster than the step. One calculator jumped between all these structures, which is the likely cause of any warning on its trajectory's energy.", "known_errors": ["Against 15 barriers of small molecules on Ru, Rh, Ir and NiAl, derived from measurements (three are those of functionals that match molecular beams, one of them RPBE), the mean absolute error was 0.41 eV (46% of the mean size) in rev-vdW-DF2, 0.50 (55%) in r²SCAN+rVV10, 0.35 (39%) in optB88-vdW and 0.16 (18%) in RPBE. On average rev-vdW-DF2 put the 7 from the gas 0.56 eV (77%) too low, the 5 splittings on the surface 0.29 eV (31%) too low and the 3 recombinations 0.28 eV (22%) too high. In rev-vdW-DF2, 29 differences between them of over 0.2 eV (0.87 on average) were 58% off, and 86% had the right sign. So rev-vdW-DF2 missed our pass mark (0.2 eV and 25%, with differences under 50% off and 85% right in sign). RPBE met it. Trends between faces are barely tested. No measured case had a halogen, a precursor or a large ligand, or was on Mo or a silicide.", "In all 26 whole reactions that were checked against tabulated enthalpies (of metal halides, carbonyls and RuO₄), all four methods put the way from the gaseous precursor to the film too far uphill, by a mean 1.6 to 1.9 eV a molecule (47% to 57% of the mean size). Their spread doesn't show this error, and how it's shared among the steps is unknown.", "A random 162 steps were searched again on PET-MAD alone, about three times as hard and from another seed. In rev-vdW-DF2 its top was over 0.1 eV lower (about 14% of a typical barrier) in 24, and that much higher in 11. Only 10 of the lower ones were converged saddles that lead to the products, and those were at most 0.5 eV lower.", "As a test of the program alone, VASP made r²SCAN+rVV10 single points on the same structures for 1099 steps of smaller fragments without spin. Its barriers differed from our DFT code's by a mean 0.004 eV (0.6% of their mean size), and by at most 0.03."], "outcome": "The top is a saddle that was converged on DFT's forces, with a negative curvature along its mode. DFT relaxations from its two sides gave the structures before and after it. Those could stop at 0.05 eV/Å, so either may be a shelf and no true minimum. It's the highest point of a path of several stages, not all of which DFT followed.", "top_above_the_reactants_eV": {"rev-vdW-DF2": 1.1, "r²SCAN+rVV10": 1.16, "optB88-vdW": 1.01, "RPBE": 0.86, "range": "0.30 eV, 29% of their mean size (0.15 eV without RPBE)"}, "reaction_energy_eV": {"rev-vdW-DF2": 0.37, "r²SCAN+rVV10": 0.35, "optB88-vdW": 0.27, "RPBE": -0.05, "range": "0.42 eV, 162% of their mean size (0.10 eV without RPBE)", "signs": "differ, but only by RPBE's"}, "rates": {"about": "By transition-state theory, at kT/h over the highest in free energy of the top and the two sides, with no tunnelling, diffusion or count of equivalent paths. Where two fragments meet, a constant is per site, and is to be multiplied by both coverages. The adsorbate's atoms vibrate harmonically on a rigid slab, with imaginary modes and those under 50 cm⁻¹ raised to that, which understates the entropy of what is loosely bound.", "°C": [200, 300, 400], "forward": {"rev-vdW-DF2_zero_point_change_to_the_top_eV": 0.12, "rev-vdW-DF2_prefactor_over_the_top_at_300_°C_per_s": "1.6e+13", "log10_rate_constant_per_s": {"rev-vdW-DF2": [0.2, 2.5, 4.1], "r²SCAN+rVV10": [-0.5, 1.9, 3.6], "optB88-vdW": [1.1, 3.2, 4.7], "RPBE": [2.7, 4.5, 5.8], "range": [3.2, 2.6, 2.2], "range_without_RPBE": [1.6, 1.3, 1.1]}}, "backward": {"rev-vdW-DF2_zero_point_change_to_the_top_eV": -0.03, "rev-vdW-DF2_prefactor_over_the_top_at_300_°C_per_s": "7.1e+12", "log10_rate_constant_per_s": {"rev-vdW-DF2": [5.4, 6.7, 7.7], "r²SCAN+rVV10": [4.5, 6.0, 7.1], "optB88-vdW": [5.3, 6.6, 7.6], "RPBE": [3.4, 5.1, 6.3], "range": [2.0, 1.6, 1.4], "range_without_RPBE": [0.9, 0.7, 0.6]}}}, "in_rev-vdW-DF2": {"apart": {"MoH2Cp2*": "Mo to 4 Mo; C to 2 Mo (×4); C to 1 Mo; H to 1 Mo (×2)", "H*": "H to 3 Mo", "MoH2(Cp)*": "Mo to 4 Mo; H to 2 Mo (×2)", "CpH*": "C to 1 Mo (×2); C to 2 Mo (×2)"}, "along_the_path": {"before": {"eV_against_the_top_on_the_structures_mesh": -0.28, "parting_Mo1–C8_Å": 2.39, "forming_C4–H24_Å": 1.18, "bonded": "Mo to 4 Mo; C to 1 Mo (×4); C to 2 Mo (×2); H to 1 Mo (×3)"}, "top": {"eV_against_the_top_on_the_structures_mesh": 0.0, "parting_Mo1–C8_Å": 3.35, "forming_C4–H24_Å": 1.19, "bonded": "Mo to 4 Mo; C to 2 Mo (×2); C to 1 Mo (×3); H to 1 Mo (×3)"}, "after": {"eV_against_the_top_on_the_structures_mesh": -0.44, "parting_Mo1–C8_Å": 3.86, "forming_C4–H24_Å": 1.17, "bonded": "Mo to 4 Mo; C to 2 Mo (×3); C to 1 Mo (×2); H to 2 Mo; H to 1 Mo (×2)"}}, "at_the_top": {"bonds_to_the_slab_Å": {"Mo1–Mo(s)": [2.62, 2.62, 2.64, 3.28], "C2–Mo(s)": [2.38, 2.52], "C4–Mo(s)": [2.37], "C6–Mo(s)": [2.41, 2.53], "C8–Mo(s)": [2.25], "C10–Mo(s)": [2.27], "H22–Mo(s)": [1.9], "H23–Mo(s)": [1.9], "H24–Mo(s)": [1.96]}, "own_bonds_Å": {"C2–C4": 1.53, "C4–C6": 1.51, "C6–C8": 1.46, "C2–C10": 1.5, "C8–C10": 1.46, "Mo1–C12": 2.36, "Mo1–C14": 2.4, "C12–C14": 1.43, "Mo1–C16": 2.39, "C14–C16": 1.42, "Mo1–C18": 2.35, "C16–C18": 1.43, "Mo1–C20": 2.33, "C12–C20": 1.43, "C18–C20": 1.43, "Mo1–H22": 1.83, "Mo1–H23": 1.84, "C4–H24": 1.19}, "bader_charge_e": -1.36, "bader_charges_e": {"Mo1": 0.72, "C2": -0.33, "C4": -0.08, "C6": -0.27, "C8": -0.18, "C10": -0.23, "C12": -0.13, "C14": -0.12, "C16": -0.12, "C18": -0.14, "C20": -0.15}, "work_function_eV": {"clean": 4.84, "with_it": 4.03}, "d_band_centre_of_the_bonded_atoms_when_clean_eV": -0.2, "largest_move_of_a_slab_atom_Å": 0.24, "wavenumbers_cm-1": "64i 40 56 64 96 98 108 157 170 267 286 293 312 327 365 379 406 426 508 576 581 651 690 697 735 774 783 789 811 819 851 861 865 872 880 901 913 953 982 986 995 1010 1029 1041 1045 1103 1140 1178 1199 1203 1215 1239 1281 1287 1335 1347 1370 1391 1403 1412 1569 2011 2903 2980 3017 3052 3093 3094 3130 3137 3144 3151", "structure_Å": "Mo1 0.00 0.00 2.06; C2 4.46 -3.57 2.02; H3 4.90 -4.39 2.60; C4 5.04 -2.18 2.30; H5 5.53 -2.10 3.29; C6 3.90 -1.21 2.14; H7 3.99 -0.21 2.59; C8 2.68 -1.97 2.40; H9 1.94 -1.65 3.13; C10 2.98 -3.39 2.19; H11 2.38 -4.15 2.71; C12 -0.24 1.77 3.61; H13 0.16 2.76 3.40; C14 0.43 0.71 4.31; H15 1.44 0.76 4.70; C16 -0.45 -0.40 4.37; H17 -0.23 -1.36 4.82; C18 -1.67 -0.05 3.71; H19 -2.54 -0.68 3.59; C20 -1.54 1.30 3.24; H21 -2.33 1.89 2.78; H22 1.76 0.47 1.82; H23 -0.09 -1.83 1.90; H24 6.02 -1.93 1.67; Mo(s) -1.41 1.05 0.11; Mo(s) -0.50 -1.61 0.06; Mo(s) 1.36 1.05 0.06; Mo(s) 2.26 -1.54 0.24; Mo(s) 3.23 -4.12 0.06; Mo(s) 5.88 -4.20 0.05; Mo(s) 5.03 -1.49 0.03"}}, "notes": ["Whatever has over nine atoms other than H is in a wider cell than the rest. Each energy is taken against its own cell's clean slab."], "notes_on_the_results": {"doubts": ["MoH2Cp2* has a ring that lies on the slab, and holds its Mo by only one carbon, so it's well on the way to splitting."]}, "run_times": ["a search for a fragment's poses with the learned potential PET-MAD (123 atoms): 732 s on 16 vCPUs (AMD EPYC).", "a search for a step's saddles with the learned potential PET-MAD, 2 runs (124 atoms): 4,897 to 5,263 s each on 16 vCPUs (AMD EPYC, Intel Xeon).", "rev-vdW-DF2 search for a saddle and its ends in our DFT code, with the learned potential PET-MAD choosing the steps, 2 runs (124 atoms): 5,803 to 19,188 s each on 16 vCPUs (AMD EPYC, Intel Xeon).", "rev-vdW-DF2 relaxation of a slab in our DFT code (100 atoms): 112 s on 16 vCPUs (AMD EPYC).", "rev-vdW-DF2 single point on a slab in our DFT code, with a search for lower electronic states, 3 runs (100 to 124 atoms): 64 to 1,632 s each on 16 vCPUs (AMD EPYC, Intel Xeon).", "r²SCAN+rVV10 single point on a slab in our DFT code, with a search for lower electronic states, 2 runs (100 to 124 atoms): 253 to 288 s each on 16 vCPUs (AMD EPYC).", "optB88-vdW single point on a slab in our DFT code, with a search for lower electronic states, 2 runs (100 to 124 atoms): 78 to 177 s each on 16 vCPUs (AMD EPYC, Intel Xeon).", "RPBE single point on a slab in our DFT code, with a search for lower electronic states, 2 runs (100 to 124 atoms): 63 to 131 s each on 16 vCPUs (AMD EPYC).", "searches for saddles and their ends with a learned potential, and not DFT (124 atoms): 12 s on one shared H100.", "rev-vdW-DF2 force constants of an adsorbate by finite differences in our DFT code, 4 runs (124 atoms): 1,412 to 2,019 s each on 16 vCPUs (AMD EPYC, Intel Xeon)."]}